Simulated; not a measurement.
{"formula": "BaTi6O13", "space_group": "P-1", "property": "lattice thermal conductivity", "of": {"temperature_K": 600}, "method": {"name": "the phonons' Boltzmann equation with three-phonon, four-phonon and isotope scattering, and wave-like tunnelling between branches, on forces from r²SCAN", "program": "The DFT code, phono3py 4.13 and FourPhonon 1.3, with our own scripts for the force constants", "known_error": "In our tests near 300 K, some in PBEsol, crystals that were too anharmonic for this method or had imaginary modes came out at 0.3 to 4 times the measured value."}, "notes": ["An element's sites are numbered in the order in which the structure lists them.", "Wavevectors q are in the reciprocal axes of the conventional cell.", "The remaining notes are on the crystal's structure and ground state.", "In a wide-gap oxide of Ti, V, Nb, Ta, Mo or W, the gap in r²SCAN is typically 0 to 15% below the measured edge of absorption, by our tests."], "caution": "Some of these results are doubtful; see the notes after them.", "values": {"conductivity_W_per_m_K": null}, "structure": {"cell": {"a": 7.481, "b": 7.538, "c": 9.893, "alpha": 72.44, "beta": 74.54, "gamma": 60.98}, "sites": [["Ba", "2i", 0.1757, 0.0313, 0.1307], ["Ti", "2i", 0.0919, 0.1554, 0.503], ["Ti", "2i", 0.1813, 0.3715, 0.7517], ["Ti", "2i", 0.2548, 0.5079, 0.2793], ["Ti", "2i", 0.2908, 0.5411, 0.9809], ["Ti", "2i", 0.3692, 0.7247, 0.5028], ["Ti", "2i", 0.4218, 0.9164, 0.7682], ["O", "2i", 0.0472, 0.4147, 0.3743], ["O", "2i", 0.0628, 0.6754, 0.1405], ["O", "2i", 0.1017, 0.8739, 0.5995], ["O", "2i", 0.1302, 0.542, 0.8721], ["O", "2i", 0.1909, 0.7115, 0.3767], ["O", "2i", 0.2236, 0.1513, 0.6397], ["O", "2i", 0.2406, 0.8288, 0.8904], ["O", "2i", 0.3317, 0.9899, 0.3875], ["O", "2i", 0.3442, 0.2925, 0.1395], ["O", "2i", 0.3734, 0.1308, 0.853], ["O", "2i", 0.3818, 0.4457, 0.6092], ["O", "2i", 0.4446, 0.5828, 0.117], ["O", "2i", 0.4827, 0.2763, 0.3666]], "relaxed_in": "r²SCAN", "starting_structure": "a measured one from the Crystallography Open Database"}, "ground_state": {"method": "r²SCAN", "program": "dft", "energy_above_hull_meV_per_atom": 1, "magnetic_order": "none"}, "notes_on_the_results": {"notes": ["The conductivity isn't settled, since at 600 K the calculated widths of its phonons are on average 8.5% of their frequencies, and we trust this perturbation theory only up to 8%. The fitted force constants give no imaginary phonon.", "The solution itself came to 1.83 W/(m K), as a mean over directions. That and the figures below may be far off, and count as no values. In our tests, crystals that were too anharmonic mostly came out at 0.4 to 0.9 times their measured conductivities, but CuI at 4 times. The force constants were fitted to the forces in 142 randomly displaced supercells, with Born charges found by perturbation theory with r²SCAN.", "By direction, the solution came to 1.81 W/(m K) along a, 1.85 along b and 1.68 along c, and its principal values are 1.67, 1.78 and 2.03. The lowest lies 7° from c.", "The heat capacity is 3.31 MJ/(m³ K). In displacements as large as classical thermal motion's, the cubic forces are 20% of the harmonic ones. The strongest bonds set that figure, which says little of a loosely held atom. Over all the modes, most of which carry little heat, the phonons' widths are on average 8.5% of their frequencies. Four-phonon collisions make 11% of the scattering of those that carry the heat.", "Half of the heat is carried by phonons below 52 cm⁻¹, and nine tenths below 275, in a spectrum that reaches 857. Half is carried by free paths of over 12 nm, in modes that hold 0.30% of the heat capacity. Half is carried by phonons that are faster than 3.0 km/s, and half by those that live longer than 3.7 ps. These medians follow whichever modes still carry the heat, so more scattering can raise them.", "By frequency, in steps of 50 cm⁻¹ from zero, the shares of the heat are 47, 29, 5, 4, 3, 3, 2, 1 and 1%, with 4% above 450. By branch, counted from the lowest at each wavevector, the first 6 carry 26, 30, 15, 1, 1 and 1%, and the other 114 together 27%.", "These are the 8 modes with the largest shares of the heat on this mesh of 125 wavevectors, each with its number of equivalent wavevectors, its frequency, speed and lifetime, and their joint share: branch 3 at q = (0, 0, 1/5), ×2, 47 cm⁻¹, 6.1 km/s, 6.3 ps, 6.6%; branch 2 at q = (1/5, 0, 0), ×2, 40 cm⁻¹, 3.5 km/s, 6.5 ps, 3.4%; branch 1 at q = (0, 0, 1/5), ×2, 25 cm⁻¹, 3.5 km/s, 9.1 ps, 3.2%; branch 2 at q = (0, 1/5, 0), ×2, 39 cm⁻¹, 3.5 km/s, 6.5 ps, 3.2%; branch 2 at q = (0, 0, 1/5), ×2, 27 cm⁻¹, 3.6 km/s, 8.6 ps, 3.2%; branch 2 at q = (1/5, 1/5, 1/5), ×2, 42 cm⁻¹, 3.5 km/s, 6.2 ps, 3.0%; branch 2 at q = (1/5, 1/5, 0), ×2, 44 cm⁻¹, 3.5 km/s, 5.4 ps, 2.7%; branch 2 at q = (0, 1/5, 1/5), ×2, 45 cm⁻¹, 3.7 km/s, 5.2 ps, 2.7%. The modes nearest Γ also stand for the longer waves that the mesh misses, so their shares, and those of the lowest frequencies, depend on the mesh.", "It would be 5% higher without four-phonon scattering, the same with one isotope of each element, and the same by relaxation times. Tunnelling between modes gives 63% of it, or 1.1 W/(m K), which is left out of the shares of the heat above. Our own correction for the longest sound waves, which phono3py's mesh samples poorly, gives 8% of the conductivity. In grains of 100 nm, whose walls scatter every phonon, it is 1.74 W/(m K), or 95% as much. Of the heat in those grains, tunnelling aside, half is carried below 58 cm⁻¹ and nine tenths below 302, and the lowest three branches carry 66%. With the bulk crystal's tunnelling, the conductivity within such a grain is 1.73 W/(m K) along a, 1.77 along b and 1.57 along c. Tunnelling isn't calculated again for the mean values without four-phonon scattering, with one isotope of each element and in grains, but is held at 1.1 W/(m K).", "By the fitted force constants, the lowest optical mode at Γ is 76 cm⁻¹, with 96% of its kinetic energy on Ba; and the lowest mode of the waves that double the cell, at q = (0, 0, 1/2), is 52 cm⁻¹, with 46% of its kinetic energy on Ti (12% on Ti1 and 11% on Ti5), 28% on O and 27% on Ba.", "At 600 K its phonons are strongly damped. Heat then also shifts their frequencies, which is left out, and can change the value by a third or more.", "A separate calculation of its harmonic spectrum, by frozen waves, found no imaginary mode at its own wavevectors."]}, "run_times": {"this_property": ["Drawing of randomly displaced supercells: 10 s on 4 vCPUs (AMD EPYC).", "r²SCAN single point, 146 runs: from 11 s (120 atoms, 2 k-points) to 2.5 min (200 atoms, 6 k-points) on 16 vCPUs, summing to 77 min.", "r²SCAN DFPT permittivity and Born charges with their ground state (40 atoms, 3×3×3 k-mesh, further k-points of its own for the field's response): 61 s on 16 vCPUs (AMD EPYC).", "phono3py and FourPhonon, phonon Boltzmann transport with three-phonon scattering and randomly sampled four-phonon processes, after a fit of force constants to given forces (40 atoms, 125 three-phonon q-points): 65 min on 16 vCPUs (AMD EPYC).", "Together these used 38 vCPU-hours."]}}